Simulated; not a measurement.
{"formula": "GeNb2O6", "space_group": "R3m", "property": "refractive index and optical absorption", "method": {"name": "r²SCAN by independent particles, moved to HSE06's gap, without excitons, local fields, phonons or spin–orbit coupling", "program": "dft", "known_error": "In our tests on 54 crystals with direct gaps over 1.2 eV, it missed the refractive index measured below the gap by 3% on average, while Abbe numbers were about a quarter too high, and absorption near the edge was often only half the measured."}, "notes": ["The onsets share the error of HSE06's gap. In our tests on 25 oxides of early transition metals to which it gave 2 to 4 eV, HSE06 missed the measured gap, mostly an edge of absorption, by 0.4 eV on average, and was usually too wide.", "Coordinates of k are in the reciprocal axes of the conventional cell.", "The remaining notes are on the crystal's structure and ground state.", "The gap in r²SCAN is typically 20 to 30% too narrow, by our tests."], "caution": "Some of these results are doubtful; see the notes after them.", "structure": {"cell": {"a": 10.513, "c": 11.497}, "sites": [["Ge", "3a", 0, 0, 0], ["Ge", "3a", 0, 0, 0.2375], ["Ge", "3a", 0, 0, 0.5761], ["Nb", "18c", 0.0156, 0.3389, 0.1217], ["O", "9b", 0.0839, 0.9161, 0.1143], ["O", "9b", 0.155, 0.845, 0.7712], ["O", "9b", 0.1826, 0.8174, 0.4978], ["O", "9b", 0.2366, 0.7634, 0.1602], ["O", "18c", 0.0503, 0.3803, 0.9675]], "relaxed_in": "r²SCAN", "starting_structure": "a guess, made by putting other elements into another crystal's structure, and relaxing or resizing it with learned potentials"}, "values": {"refractive_index_at_long_wavelengths": 2.26, "electronic_permittivity": 5.12, "refractive_index_at_589_nm": 2.36, "refractive_index_at_589_nm_by_polarisation": {"across c": 2.33, "along c": 2.42}, "birefringence_at_long_wavelengths": 0.086, "birefringence_at_589_nm": 0.088, "abbe_number": 17, "onset_of_direct_absorption_at_1_per_μm_eV": 2.99, "onset_above_band_gap_eV": 0.01, "onset_of_direct_absorption_at_10_per_μm_eV": 4.47, "direct_absorption_at_589_nm_per_μm": 0, "efficiency_of_an_ideal_solar_cell_0.5_μm_thick_by_direct_absorption_percent": 3.3}, "ground_state": {"method": "r²SCAN", "program": "dft", "energy_above_hull_meV_per_atom": 75, "magnetic_order": "none"}, "notes_on_the_results": {"notes": ["Every transition is moved up by 0.76 eV, which makes the least direct gap 2.99 eV, as in HSE06. That is also its band gap.", "The transition across r²SCAN's least direct gap, at a point near k = (0.33, 0.34, 0.45), is weak: its Kane energy 2|p|²/m is 0.04 eV, as a mean over polarisations (0.06 across c and 0.00 along c). The first transition at that point whose mean Kane energy is 1 eV or more lies 2.13 eV higher.", "Some polarisation reaches 1 per μm at 2.99 eV, but from 3.28 to 3.55 eV none does, and only at 3.62 eV do they all. By axis, it is first reached at 2.99 eV across c and 3.62 eV along c. In between, the strongest absorption falls back to 0.13 per μm, at 3.49 eV.", "Up to 10 eV, the mean ε₂, smoothed by 0.1 eV, has peaks of 8.2 at 5.5 eV and 8.1 at 7.0 eV.", "Sunlight (AM1.5G) offers 1.9 mA/cm² above the band gap of 2.99 eV, of which a film 500 nm thick on a mirror, with no reflection at its front, absorbs 1.3. With only the radiative loss of a perfect absorber with that gap, a film's efficiency would be 3.3%.", "A weaker band lies below the main absorption, and the onset at 1 per μm may be either's.", "The remaining notes are on the crystal's structure and ground state.", "Another structure of this formula, one built by analogy with a form of SnNb₂O₆, in space group Cc, lies 57 meV per atom below the crystal."]}, "run_times": {"this_property": ["HSE06 single point with band energies (27 atoms, 32 k-points, bands at 3 k-points): 90 s on 16 vCPUs (AMD EPYC).", "r²SCAN single point with independent-particle optics, 2 runs (27 atoms, 54 k-points): 67 s (1 k-point for the optics, 69 empty bands) and 27 min (110 empty bands, k·p interpolation between the k-points) on 4 vCPUs (AMD EPYC).", "Together these used 2.3 vCPU-hours."]}}